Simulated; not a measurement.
{"formula": "B", "space_group": "Pnnm", "property": "lattice thermal conductivity", "of": {"temperature_K": 300}, "method": {"name": "the phonons' Boltzmann equation with three-phonon, four-phonon and isotope scattering, and wave-like tunnelling between branches, on forces from r²SCAN", "program": "The DFT code, phono3py 4.13 and FourPhonon 1.3, with our own scripts for the force constants", "known_error": "In our test of r²SCAN near 300 K on 44 crystals that are bonded in three dimensions, it lay typically 13% above single crystals' measured values and 50% above polycrystals', and one in ten was off by a factor of 2."}, "notes": ["The conductivity is a mean over directions, for the perfect lattice as it is at 0 K, whether or not that survives to this temperature.", "The force constants were fitted to the forces in 50 randomly displaced supercells.", "The strongest bonds set the cubic forces' share, which says little of a loosely held atom.", "The carriers' medians are weighted by the heat that each mode carries, and that of the free path needn't be the product of the other two. These medians follow whichever modes still carry the heat, so more scattering can raise them.", "The carriers' speed along a direction is only its part that way, and the figures that name no direction are of the mean.", "Branches are counted from the lowest at each wavevector.", "The phonons' mesh has 175 wavevectors, and a listed mode's share of the heat is that of all its equivalent wavevectors together. The modes nearest Γ also stand for the longer waves that the mesh misses, so their shares, and those of the lowest frequencies, depend on the mesh.", "Tunnelling between branches is in the conductivity, and is left out of the shares of the heat and of the medians.", "The grains' walls are taken to scatter every phonon. The values by axis within one grain have the bulk crystal's tunnelling.", "Wavevectors q are in the reciprocal axes of the conventional cell.", "The remaining notes are on the crystal's structure and ground state.", "A real form can lie above another if it is made at high pressure or temperature. DFT can also misrank two forms, as r²SCAN puts rutile above anatase, and hcp Co above bcc.", "The gap in r²SCAN is typically 20 to 30% too narrow, by our tests."], "caution": "Some of these results are doubtful; see the notes after them.", "structure": {"cell": {"a": 5.032, "b": 5.6, "c": 6.935}, "sites": [["B", "4g", 0.1479, 0.2292, 0], ["B", "4g", 0.3302, 0.9807, 0], ["B", "4g", 0.3357, 0.4924, 0], ["B", "8h", 0.1531, 0.4072, 0.2081], ["B", "8h", 0.1606, 0.7192, 0.1253]], "relaxed_in": "r²SCAN", "starting_structure": "a calculated one from the Materials Project"}, "values": {"conductivity_W_per_m_K": 40, "conductivity_by_axis_W_per_m_K": {"a": 57, "b": 36, "c": 26}, "isotopically_pure_conductivity_W_per_m_K": 43, "conductivity_in_100_nm_grains_W_per_m_K": 16, "conductivity_by_axis_within_one_100_nm_grain_W_per_m_K": {"a": 19, "b": 15, "c": 12}, "frequency_below_which_heat_is_carried_in_100_nm_grains_cm-1": {"50%": 224, "90%": 435}, "percent_of_heat_by_the_lowest_three_branches_in_100_nm_grains": 61, "lattice_thermal_diffusivity_mm2_per_s": 15, "isochoric_heat_capacity_MJ_per_m3_K": 2.68, "heat_carriers": {"median_free_path_nm": 170, "median_speed_km_per_s": 9.0, "median_lifetime_ps": 16, "percent_of_heat_capacity_that_carries_half_the_heat": 0.44}, "heat_carriers_along_the_best_direction": {"median_speed_km_per_s": 9.2, "median_lifetime_ps": 32, "percent_of_heat_capacity_that_carries_half_the_heat": 0.17}, "heat_carriers_along_the_worst_direction": {"median_speed_km_per_s": 6.4, "median_lifetime_ps": 12, "percent_of_heat_capacity_that_carries_half_the_heat": 0.23}, "frequency_below_which_heat_is_carried_cm-1": {"50%": 146, "90%": 341}, "percent_of_heat_by_frequency_cm-1": {"0 to 100": 19, "100 to 150": 36, "150 to 200": 14, "200 to 250": 13, "250 to 300": 4, "300 to 350": 5, "350 to 400": 3, "400 to 450": 3, "over 450": 4}, "percent_of_heat_by_branch": {"1": 20, "2": 40, "3": 23, "4": 2, "5": 2, "6": 2, "7 to 84": 11}, "modes_that_carry_the_most_heat": [{"branch": 3, "at": "q = (1/7, 0, 0)", "equivalent_wavevectors": 2, "frequency_cm-1": 146, "speed_km_per_s": 15, "lifetime_ps": 46, "percent_of_heat": 10.1}, {"branch": 2, "at": "q = (1/7, 0, 0)", "equivalent_wavevectors": 2, "frequency_cm-1": 97, "speed_km_per_s": 9.9, "lifetime_ps": 75, "percent_of_heat": 7.2}, {"branch": 2, "at": "q = (1/7, 1/5, 0)", "equivalent_wavevectors": 4, "frequency_cm-1": 146, "speed_km_per_s": 8.9, "lifetime_ps": 44, "percent_of_heat": 7.1}, {"branch": 2, "at": "q = (0, 1/5, 0)", "equivalent_wavevectors": 2, "frequency_cm-1": 119, "speed_km_per_s": 9.7, "lifetime_ps": 45, "percent_of_heat": 5.7}, {"branch": 1, "at": "q = (1/7, 0, 0)", "equivalent_wavevectors": 2, "frequency_cm-1": 89, "speed_km_per_s": 9.2, "lifetime_ps": 60, "percent_of_heat": 5.0}, {"branch": 1, "at": "q = (0, 0, 1/5)", "equivalent_wavevectors": 2, "frequency_cm-1": 90, "speed_km_per_s": 9.1, "lifetime_ps": 58, "percent_of_heat": 4.9}, {"branch": 3, "at": "q = (1/7, 0, 1/5)", "equivalent_wavevectors": 4, "frequency_cm-1": 189, "speed_km_per_s": 14, "lifetime_ps": 12, "percent_of_heat": 3.8}, {"branch": 2, "at": "q = (0, 1/5, 1/5)", "equivalent_wavevectors": 4, "frequency_cm-1": 146, "speed_km_per_s": 8.9, "lifetime_ps": 24, "percent_of_heat": 3.8}], "heat_capacity_weighted_anharmonic_linewidth_percent_of_frequency": 0.62, "cubic_forces_at_classical_thermal_displacements_percent_of_harmonic": 13, "four_phonon_percent_of_heat_carrying_phonons_scattering": 11, "tunnelling_percent_of_conductivity": 1}, "measured": ["Measured on B (β, R-3m): thermal conductivity 0.27 W/(cm K) (single crystal, 290 K, averaged over crystal directions).", "Measured on B (phase not stated): thermal conductivity 27 W/(m K) (300 K).", "Measured on B (rhombohedral, R-3m): thermal conductivity 27 W/(m K) (298 K).", "Measured on B (β, R-3m): thermal conductivity 27.6 W/(m K) (300 K).", "Measured on B (rhombic): thermal conductivity 27.4 W/(m K) (298 K)."], "ground_state": {"method": "r²SCAN", "program": "dft", "energy_above_hull_meV_per_atom": 29, "magnetic_order": "none"}, "notes_on_the_results": {"notes": ["The conductivity would be 27% higher without four-phonon scattering, and unchanged in the relaxation-time approximation. The rise without four-phonon scattering is more than those collisions' share suggests, partly since it rests on modes with little other scattering, which are sampled coarsely.", "Our own correction for the longest sound waves, which phono3py's mesh samples poorly, gives 24% of the conductivity.", "Tunnelling isn't calculated again for the mean values without four-phonon scattering, with one isotope of each element and in grains, but is held at 0.57 W/(m K).", "By the fitted force constants, the lowest optical mode at Γ is 234 cm⁻¹; and the lowest mode of the waves that double the cell, at q = (0, 0, 1/2), is 202 cm⁻¹.", "A separate calculation of its harmonic spectrum, by frozen waves, found no imaginary mode at its own wavevectors.", "The remaining notes are on the crystal's structure and ground state.", "Another structure of this formula, a measured one (COD 9017847) in space group R-3m, lies 29 meV per atom below the crystal."]}, "run_times": {"this_property": ["Drawing of randomly displaced supercells: 4 s on 4 vCPUs (Intel Xeon).", "r²SCAN single point, 54 runs: from 6 s (84 atoms, 12 k-points) to 23 s (140 atoms, 18 k-points) on 16 vCPUs (AMD EPYC), summing to 9.9 min.", "phono3py and FourPhonon, phonon Boltzmann transport with three-phonon scattering and randomly sampled four-phonon processes, after a fit of force constants to given forces (28 atoms, 175 three-phonon q-points): 4.4 min on 16 vCPUs (Intel Xeon).", "Together these used 3.8 vCPU-hours."]}}